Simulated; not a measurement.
{"formula": "BiRhSe", "space_group": "P2_13", "property": "dielectric response", "method": {"name": "r²SCAN perturbation theory, at 0 K", "program": "dft", "known_error": "In our tests of r²SCAN on salts of Pb or Bi, without spin–orbit coupling, the static permittivity was typically 17% from the measured one and up to 68% (12 crystals), and the electronic permittivity was typically 26% too low where it was over 10 (6 crystals)."}, "notes": ["The indices and the reflectance, at normal incidence, hold well below the gap and above the vibrations, and the polarisability is by Clausius and Mossotti's relation.", "Tensors have x along a and y in the plane of a and b, and a Born tensor is that of the atom at its site's listed position, with a row for each direction of the field.", "The listed frequencies are harmonic, at Γ and transverse, with each degenerate set given once. Stability away from Γ wasn't calculated.", "The static permittivity is for a cell that keeps its shape, so it leaves out any part from a piezoelectric strain.", "The remaining notes are on the crystal's structure and ground state.", "Without spin–orbit coupling, the gap in r²SCAN of a compound of Pb, Bi or Po can be far wider than the real one, as it is in PbTe and Bi₂Te₃.", "With spin–orbit coupling a gap in r²SCAN is usually too narrow, so it needn't be nearer the real one than the gap without."], "caution": "Some of these results are doubtful; see the notes after them.", "structure": {"cell": {"a": 6.34}, "sites": [["Bi", "4a", 0.371, 0.371, 0.371], ["Rh", "4a", 0.0125, 0.0125, 0.0125], ["Se", "4a", 0.622, 0.622, 0.622]], "relaxed_in": "r²SCAN", "starting_structure": "a calculated one from the Materials Project"}, "values": {"static_permittivity": 35.0, "electronic_permittivity": 27.1, "ionic_permittivity": 7.91, "refractive_index": 5.2, "principal_refractive_indices": [5.202, 5.202, 5.202], "birefringence": 0.0, "reflectance_below_the_gap": 0.459, "electronic_polarisability_Å3_per_formula_unit": 13.6, "static_permittivity_tensor": [[35.0, 0, 0], [0, 35.0, 0], [0, 0, 35.0]], "electronic_permittivity_tensor": [[27.1, 0, 0], [0, 27.1, 0], [0, 0, 27.1]], "born_charges_e": [{"site": "Bi", "mean": 3.99, "tensor": [[3.99, 0.21, 0.38], [0.38, 3.99, 0.21], [0.21, 0.38, 3.99]]}, {"site": "Rh", "mean": -3.78, "tensor": [[-3.78, -1.35, -0.8], [-0.8, -3.78, -1.35], [-1.35, -0.8, -3.78]]}, {"site": "Se", "mean": -0.21, "tensor": [[-0.21, 0.84, -0.15], [-0.15, -0.21, 0.84], [0.84, -0.15, -0.21]]}], "infrared_active_frequencies_cm-1": [83, 114, 148, 167, 180, 188, 204, 220], "permittivity_that_each_adds": [1.63, 0.01, 4.52, 0.03, 0.07, 0.02, 0.18, 1.47], "other_optical_frequencies_cm-1": [79, 92, 149, 160, 189, 203], "highest_polar_longitudinal_frequency_cm-1": 227}, "ground_state": {"method": "r²SCAN", "program": "dft", "energy_above_hull_meV_per_atom": 0, "magnetic_order": "none"}, "notes_on_the_results": {"notes": ["The k-mesh may be coarse for the vibrations. It wasn't refined further, since a small error in their forces would change the static permittivity by under 4%.", "The least direct gap is only 0.80 eV in r²SCAN, whose gaps are usually too narrow, and spin–orbit coupling is left out, so the electronic permittivity and the figures that follow from it may be far off.", "Of the 7.91 that the ions add to the mean permittivity, 4.52 comes from the vibration at 148 cm⁻¹ (kinetic energy 45% Se, 36% Bi and 19% Rh), 1.63 from that at 83 cm⁻¹ (67% Bi, 17% Rh and 16% Se) and 1.47 from that at 220 cm⁻¹ (57% Rh and 38% Se). The polar vibrations' mean frequency, weighted by what each adds and taken over inverse squares, is 129 cm⁻¹.", "The lowest optical vibration's kinetic energy is 83% Bi and 11% Se, and the highest one's 57% Rh and 38% Se."]}, "run_times": {"this_property": ["r²SCAN DFPT Γ-point phonons, permittivity and Born charges with their ground state (12 atoms, 250 k-points, further k-points of its own for the field's response): 1.9 min on 16 vCPUs (AMD EPYC)."]}}